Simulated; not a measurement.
{"formula": "K2CoBr2Cl4", "space_group": "C2/m", "property": "electric field gradients and quadrupole couplings", "method": {"name": "r²SCAN+U+rVV10 (U = 2.3 eV on Co)", "program": "dft", "known_error": "In our tests on 74 crystals, none a known magnet or with a U, 83 quadrupole couplings lay typically 10% from the measured ones, but small ones can be far off, and in four salts with nearly degenerate d orbitals Fe's Mössbauer splittings were mostly 1.6 to 3 times too large."}, "notes": ["The gradients are for atoms at rest. Vzz is the tensor's principal value of largest size. A coupling is the size of eQVzz/h, for the isotope's tabulated quadrupole moment Q (Stone, IAEA, INDC(NDS)-0833, 2021).", "The gradients are those of the magnetic state, whose order, uneven filling of the orbitals or slight distortion can give a site a gradient or an asymmetry that the structure's symmetry forbids. Where it makes a site's atoms differ, the largest is given. An NQR line leaves out the hyperfine field of that order, which would split it.", "The remaining notes are on the crystal's structure and ground state.", "r²SCAN+U+rVV10 can choose the wrong magnetic order, or give one to a crystal that really has none.", "With a U, an order of the d orbitals can distort a crystal far more than it really does."], "caution": "Some of these results are doubtful; see the notes after them.", "values": {"sites": {"K": {"Vzz_1e21_V_per_m2": 0.09, "asymmetry": 0.48, "isotope": "39K", "quadrupole_coupling_size_MHz": 0.134, "highest_NQR_line_MHz": 0.07}, "Co": {"Vzz_1e21_V_per_m2": 11.7, "asymmetry": 0.15, "isotope": "59Co", "quadrupole_coupling_size_MHz": 119, "highest_NQR_line_MHz": 25.5}, "Br": {"Vzz_1e21_V_per_m2": 43.4, "asymmetry": 0.04, "isotope": "79Br", "quadrupole_coupling_size_MHz": 324, "highest_NQR_line_MHz": 162}, "Cl": {"Vzz_1e21_V_per_m2": 20.8, "asymmetry": 0.1, "Vzz_axis": "towards a neighbouring Co", "isotope": "35Cl", "quadrupole_coupling_size_MHz": 41.1, "highest_NQR_line_MHz": 20.6}}}, "structure": {"cell": {"a": 11.647, "b": 6.972, "c": 6.959, "beta": 126.32}, "sites": [["K", "4i", 0.2495, 0, 0.751], ["Co", "2a", 0, 0, 0], ["Br", "4i", 0.2612, 0, 0.2654], ["Cl", "8j", 0.0009, 0.2311, 0.7714]], "relaxed_in": "r²SCAN+U+rVV10 (U = 2.3 eV on Co)", "starting_structure": "a calculated one from the Alexandria database"}, "ground_state": {"method": "r²SCAN+U+rVV10", "program": "dft", "energy_above_hull_meV_per_atom": 144, "magnetic_order": "ferromagnetic", "kind_of_order_is_decided_in_this_method": false}, "notes_on_the_results": {"notes": ["Among the atoms of Cl, Vzz lies along 2 different directions.", "By Löwdin's projections, Cl's p orbital along the axis of Vzz holds 1.60 electrons, and the two across it 1.94 each on average. These counts move charge from anions to cations, so they compare only between sites with like neighbours, and to about 0.03 electron. In our tests such counts followed large changes of a gradient, but not always those of about 10%.", "At K, Co and Br, a coarser mesh of k-points may change the gradient by up to a quarter, or by 0.04 × 10²¹ V/m² where it is small.", "The remaining notes are on the crystal's structure and ground state.", "The crystal's structure is within 0.1 Å of space group I4/mmm.", "The crystal's relaxation began in space group I4/mmm with 9 atoms in the primitive cell, and didn't keep that symmetry.", "The magnetic order is undecided, since the lowest states are too close to rank with confidence.", "The gap depends on the order: in r²SCAN+U+rVV10 and on the same k-points, another state, with opposed spins and no net moment, has a gap of 0.26 eV.", "The electrons with a U may settle in several states, and this is the lowest that a search found in this cell.", "The crystal comes out as a metal with its U, which suits insulators: a U favours moments, and an order of charges or orbitals that would open a gap can be missed."]}, "run_times": {"this_property": ["r²SCAN+U+rVV10 single point with electric field gradients, 2 runs (9 atoms, spin-polarised): 86 s (900 k-points) and 4.2 min (12×12×12 k-mesh) on 16 vCPUs (Intel Xeon).", "r²SCAN+U+rVV10 single point (9 atoms, 420 k-points, spin-polarised): 76 s on 16 vCPUs (Intel Xeon).", "Together these used 1.8 vCPU-hours."]}}